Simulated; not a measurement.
{"formula": "KLaTiS4", "space_group": "P2_1/m", "property": "relaxed structure and formation energy", "method": {"name": "r²SCAN+rVV10", "program": "dft"}, "notes": ["A learned potential took the relaxation's first steps, and DFT finished it. No distortion of lower symmetry was looked for, except any that an order of spins or orbitals brings, so the crystal may be unstable against one.", "The hull is built from a list of measured and predicted phases of these elements, in the same method. Most of those were relaxed by a learned potential and then loosely by DFT, which in a few left the potential's cell as it was.", "In our tests the cohesive energies of 22 transition metals missed by 0.4 eV per atom on average, and a compound carries its elements' errors in proportion.", "A label such as S1 counts that element's sites, in the structure's order.", "Our list of phases has no other structure of this formula, so none was compared.", "The gap in r²SCAN+rVV10 is typically 20 to 30% too narrow, by our tests."], "structure": {"cell": {"a": 6.846, "b": 6.632, "c": 8.636, "beta": 107.99}, "sites": [["K", "2e", 0.2227, 0.25, 0.4337], ["La", "2e", 0.2706, 0.25, 0.9451], ["Ti", "2e", 0.7177, 0.25, 0.8097], ["S", "2e", 0.9132, 0.25, 0.0706], ["S", "2e", 0.9218, 0.25, 0.6515], ["S", "4f", 0.5055, 0.0077, 0.226]], "relaxed_in": "r²SCAN+rVV10", "before_relaxation": {"source": "a calculated one from the Alexandria database", "space_group": "P2_1/m", "cell": {"a": 6.913, "b": 6.731, "c": 8.862, "beta": 107.29}, "sites": [["K", "2e", 0.2191, 0.25, 0.4326], ["La", "2e", 0.2739, 0.25, 0.9466], ["Ti", "2e", 0.7247, 0.25, 0.8177], ["S", "2e", 0.9192, 0.25, 0.0698], ["S", "2e", 0.93, 0.25, 0.6627], ["S", "4f", 0.4978, 0.0057, 0.2166]]}}, "values": {"formation_energy_eV_per_atom": -1.907, "energy_above_hull_meV_per_atom": 21, "cohesive_energy_eV_per_atom": 5.1, "band_gap_eV": 2.41, "gap_is_direct": false, "least_direct_gap_eV": 2.44, "density_g_per_cm3": 3.15, "volume_Å3_per_atom": 26.64, "magnetic_order": "none", "dimensions_of_bonding": 3, "is_polar": false, "nearest_neighbours_Å": {"Ti–S": 2.24, "La–S": 2.9, "K–S": 3.19}, "neighbours": {"K": "8 S at 3.19 to 3.47 Å", "La": "8 S (6 at 2.90 to 2.98 and 2 at 3.53 Å) and 2 Ti at 3.60 Å [1 more S at 4.19 Å]", "Ti": "4 S (2 at 2.24 and 2 at 2.25 Å) and 2 La at 3.60 Å [TiS₄ tetrahedron, angles 99 to 116°]", "S1": "1 Ti at 2.24 Å, 3 La (1 at 2.97 and 2 at 3.53 Å) and 1 K at 3.20 Å", "S2": "1 Ti at 2.24 Å, 1 La at 2.90 Å and 3 K (1 at 3.19 and 2 at 3.47 Å)", "S3": "1 Ti at 2.25 Å, 2 La at 2.94 and 2.98 Å and 2 K at 3.41 and 3.42 Å"}, "shortest_distances_of_other_pairs_Å": {"K–Ti": 3.9}, "lowest_mixture_of_other_formulas": [{"formula": "KTi2S4", "space_group": "Pmmn", "share_of_atoms": 0.375, "formation_energy_eV_per_atom": -1.655, "structure_is_by_analogy": true}, {"formula": "KLa5S8", "space_group": "I-4", "share_of_atoms": 0.25, "formation_energy_eV_per_atom": -2.452, "structure_is_by_analogy": true}, {"formula": "K2TiS3", "space_group": "C2/c", "share_of_atoms": 0.214, "formation_energy_eV_per_atom": -1.601, "structure_is_from": "the Materials Project"}, {"formula": "LaS2", "space_group": "Pnma", "share_of_atoms": 0.161, "formation_energy_eV_per_atom": -2.184, "structure_is_from": "the Materials Project"}], "energy_above_that_mixture_meV_per_atom": 21}, "notes_on_the_results": {"notes": ["Through its 8 S, La shares edges with 4 La and 4 Ti, and corners with 2 La. Through its 4 S, Ti shares edges with 4 La. That count leaves out K.", "The formation energy is relative to bcc K, double hcp La, ω-Ti (lower in r²SCAN+rVV10 than its usual form) and orthorhombic S₈.", "No moments survive from a start with parallel spins.", "The band gap is indirect, from a point near k = (0.34, 0, 0.29) to a point near k = (0.33, 0, 0). At their nearest, the two edges' k-points lie 0.23 Å⁻¹ apart. The least direct gap lies at a point near k = (0.29, 0, 0.07). Here k is in the reciprocal axes of the conventional cell."], "on_the_method": {"known_error": "On compounds with a large volume per atom in our tests, it missed measured formation enthalpies by 0.06 eV per atom and volumes by 1.7% on average. Its competing phases and elements may have used any of our builds. Put on one zero, their energies agreed within 0.13 meV per atom in nine of ten, but about one magnetic run in fifty ended in another state."}}, "run_times": {"relaxation_and_ground_state": ["The learned potential PET-MAD, first guess at the structure, which DFT may not use (14 atoms): 10 s on 4 vCPUs (Intel Xeon).", "r²SCAN+rVV10 single point (14 atoms, 24 k-points, spin-polarised): 22 s on 4 vCPUs (Intel Xeon).", "r²SCAN+rVV10 single point (14 atoms, 96 k-points): 13 s on 16 vCPUs (Intel Xeon).", "r²SCAN+rVV10 relaxation (14 atoms, 24 k-points, 6 steps): 13 s on 16 vCPUs (Intel Xeon).", "r²SCAN+rVV10 single point with band energies, 2 runs (14 atoms, 24 k-points): 11 s (bands at 86 k-points) and 13 s (bands at 59 k-points) on 16 vCPUs (Intel Xeon).", "r²SCAN+rVV10 single point with band energies (14 atoms, 24 k-points, bands at 20 k-points): 22 s on 4 vCPUs (Intel Xeon).", "Together these used 17 vCPU-minutes."]}}